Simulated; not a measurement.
{"formula": "Mg6HfS8", "space_group": "Fm-3m", "property": "lattice thermal conductivity", "of": {"temperature_K": 300}, "method": {"name": "the phonons' Boltzmann equation with three-phonon, four-phonon and isotope scattering, and wave-like tunnelling between branches, on forces from r²SCAN", "program": "The DFT code, phono3py 4.13 and FourPhonon 1.3, with our own scripts for the force constants", "known_error": "In our test of r²SCAN near 300 K on 44 crystals that are bonded in three dimensions, it lay typically 13% above single crystals' measured values and 50% above polycrystals', and one in ten was off by a factor of 2."}, "notes": ["The crystal is taken as perfectly ordered, and any mixing of its elements on one kind of site, as in a solid solution, would usually lower the conductivity, and greatly if their masses differ widely.", "The conductivity is a mean over directions, for the perfect lattice as it is at 0 K, whether or not that survives to this temperature.", "The force constants were fitted to the forces in 42 randomly displaced supercells, with Born charges found by perturbation theory with r²SCAN.", "The strongest bonds set the cubic forces' share, which says little of a loosely held atom.", "The carriers' medians are weighted by the heat that each mode carries, and that of the free path needn't be the product of the other two. These medians follow whichever modes still carry the heat, so more scattering can raise them.", "Branches are counted from the lowest at each wavevector.", "The phonons' mesh has 729 wavevectors, and a listed mode's share of the heat is that of all its equivalent wavevectors together. The modes nearest Γ also stand for the longer waves that the mesh misses, so their shares, and those of the lowest frequencies, depend on the mesh.", "Tunnelling between branches is in the conductivity, and is left out of the shares of the heat and of the medians.", "An element's sites are numbered in the order in which the structure lists them.", "Wavevectors q are in the reciprocal axes of the conventional cell.", "The values leave out spin–orbit coupling.", "The remaining notes are on the crystal's structure and ground state.", "The gap in r²SCAN is typically 20 to 30% too narrow, by our tests."], "values": {"conductivity_W_per_m_K": 3.5, "isotopically_pure_conductivity_W_per_m_K": 3.5, "conductivity_in_100_nm_grains_W_per_m_K": 2.6, "frequency_below_which_heat_is_carried_in_100_nm_grains_cm-1": {"50%": 117, "90%": 253}, "percent_of_heat_by_the_lowest_three_branches_in_100_nm_grains": 41, "lattice_thermal_diffusivity_mm2_per_s": 1.7, "isochoric_heat_capacity_MJ_per_m3_K": 1.98, "heat_carriers": {"median_free_path_nm": 11, "median_speed_km_per_s": 2.7, "median_lifetime_ps": 5.7, "percent_of_heat_capacity_that_carries_half_the_heat": 1.5}, "frequency_below_which_heat_is_carried_cm-1": {"50%": 63, "90%": 235}, "percent_of_heat_by_frequency_cm-1": {"0 to 50": 40, "50 to 100": 17, "100 to 150": 15, "150 to 200": 11, "200 to 250": 9, "250 to 300": 4, "over 300": 3}, "percent_of_heat_by_branch": {"1": 14, "2": 23, "3": 20, "4": 3, "5": 5, "6": 3, "7 to 45": 33}, "modes_that_carry_the_most_heat": [{"branch": 3, "at": "q = (1/9, 1/9, 1/9)", "equivalent_wavevectors": 8, "frequency_cm-1": 38, "speed_km_per_s": 5.7, "lifetime_ps": 36, "percent_of_heat": 11.6}, {"branch": 2, "at": "q = (2/9, 0, 0)", "equivalent_wavevectors": 6, "frequency_cm-1": 26, "speed_km_per_s": 3.5, "lifetime_ps": 71, "percent_of_heat": 6.1}, {"branch": 1, "at": "q = (2/9, 0, 0)", "equivalent_wavevectors": 6, "frequency_cm-1": 26, "speed_km_per_s": 3.5, "lifetime_ps": 71, "percent_of_heat": 6.1}, {"branch": 2, "at": "q = (2/9, 2/9, 0)", "equivalent_wavevectors": 12, "frequency_cm-1": 37, "speed_km_per_s": 3.4, "lifetime_ps": 36, "percent_of_heat": 4.7}, {"branch": 2, "at": "q = (1/3, 1/9, 1/9)", "equivalent_wavevectors": 24, "frequency_cm-1": 41, "speed_km_per_s": 2.9, "lifetime_ps": 13, "percent_of_heat": 2.4}, {"branch": 3, "at": "q = (2/9, 2/9, 0)", "equivalent_wavevectors": 12, "frequency_cm-1": 56, "speed_km_per_s": 4.2, "lifetime_ps": 9.4, "percent_of_heat": 1.9}, {"branch": 3, "at": "q = (1/3, 1/9, 1/9)", "equivalent_wavevectors": 24, "frequency_cm-1": 62, "speed_km_per_s": 3.5, "lifetime_ps": 7.3, "percent_of_heat": 1.9}, {"branch": 1, "at": "q = (1/9, 1/9, 1/9)", "equivalent_wavevectors": 8, "frequency_cm-1": 22, "speed_km_per_s": 3.4, "lifetime_ps": 15, "percent_of_heat": 1.8}], "heat_capacity_weighted_anharmonic_linewidth_percent_of_frequency": 2.2, "cubic_forces_at_classical_thermal_displacements_percent_of_harmonic": 18, "four_phonon_percent_of_heat_carrying_phonons_scattering": 9, "tunnelling_percent_of_conductivity": 16}, "structure": {"cell": {"a": 10.428}, "sites": [["Mg", "24d", 0, 0.25, 0.25], ["Hf", "4a", 0, 0, 0], ["S", "8c", 0.25, 0.25, 0.25], ["S", "24e", 0.2441, 0, 0]], "relaxed_in": "r²SCAN", "starting_structure": "a calculated one, made by putting other elements into a structure from the Materials Project or the Crystallography Open Database and relaxing it with the learned potential PET-OMat"}, "ground_state": {"method": "r²SCAN", "program": "dft", "energy_above_hull_meV_per_atom": 10, "magnetic_order": "none"}, "notes_on_the_results": {"notes": ["The conductivity would be 10% higher without four-phonon scattering, and unchanged in the relaxation-time approximation.", "Our own correction for the longest sound waves, which phono3py's mesh samples poorly, gives 11% of the conductivity.", "The grains' walls are taken to scatter every phonon. The conductivity in grains includes 0.54 W/(m K) of tunnelling, which was calculated again with the walls' scattering added to the modes' widths.", "Tunnelling isn't calculated again for the mean values without four-phonon scattering and with one isotope of each element, but is held at 0.54 W/(m K).", "By the fitted force constants, the lowest optical mode at Γ is 88 cm⁻¹, with 55% of its kinetic energy on Hf, 27% on Mg and 18% on S; and the lowest mode of the waves that double the cell, at L, is 60 cm⁻¹, moving the atoms mostly across the wavevector, with 73% of its kinetic energy on Hf and 21% on S (20% on S2). A mode can be low because its atoms are heavy, so these shares needn't show which atom is held most loosely.", "A separate calculation of its harmonic spectrum, by frozen waves, found no imaginary mode at its own wavevectors."]}, "run_times": {"this_property": ["Drawing of randomly displaced supercells: 1 s on 4 vCPUs (Intel Xeon).", "r²SCAN single point, 46 runs: from 8 s (45 atoms, 9 k-points) to 31 s (75 atoms, 12 k-points) on 16 vCPUs (AMD EPYC), summing to 12 min.", "r²SCAN DFPT permittivity and Born charges with their ground state (15 atoms, 4×4×4 k-mesh, further k-points of its own for the field's response): 11 s on 16 vCPUs (AMD EPYC).", "phono3py and FourPhonon, phonon Boltzmann transport with three-phonon scattering and randomly sampled four-phonon processes, after a fit of force constants to given forces (15 atoms, 729 three-phonon q-points): 1.9 min on 16 vCPUs (AMD EPYC).", "Together these used 3.8 vCPU-hours."]}}